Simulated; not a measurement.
{"formula": "EuBi2O4I", "space_group": "P4/mmm", "property": "refractive index and optical absorption", "method": {"name": "r²SCAN by independent particles, moved to HSE06's gap, without excitons, local fields, phonons or spin–orbit coupling", "program": "dft", "known_error": "We have no test on magnets, and in our tests on 54 other crystals with direct gaps over 1.2 eV, it missed the refractive index measured below the gap by 3% on average."}, "notes": ["Spin–orbit coupling, which is left out, splits a partly filled f shell, and may change the gap and this spectrum markedly.", "The onsets share the error of HSE06's gap. We have no test on trivalent europium, whose empty 4f level may set the gap, and in our tests on three chalcogenides of divalent europium, whose gaps start from 4f levels, HSE06 was 1 to 1.5 eV narrower than the measured gap.", "The remaining notes are on the crystal's structure and ground state.", "r²SCAN puts Eu's filled 4f levels too high, which narrows the gap of a compound of divalent Eu or closes it, and its volume can be 5% too small. It also binds trivalent Eu too weakly, by about 0.6 eV for each Eu atom beyond its usual error, in our test against measurement.", "The ground state's two gaps alone don't show whether spin–orbit coupling has inverted the bands.", "Beside the open 4f shell of trivalent Ce, Eu or Yb, the gap in r²SCAN usually opens at the 4f levels, and was 4 to 8 times too narrow in our tests on five oxides.", "With spin–orbit coupling a gap in r²SCAN is usually too narrow, unless the bands are inverted, so it needn't be nearer the real one than the gap without.", "r²SCAN can choose the wrong magnetic order, or give one to a crystal that really has none."], "caution": "Some of these results are doubtful; see the notes after them.", "structure": {"cell": {"a": 3.944, "c": 9.708}, "sites": [["Eu", "1a", 0, 0, 0], ["Bi", "2h", 0.5, 0.5, 0.2568], ["O", "4i", 0, 0.5, 0.1462], ["I", "1b", 0, 0, 0.5]], "relaxed_in": "r²SCAN", "starting_structure": "a measured one from the Crystallography Open Database"}, "values": {"refractive_index_at_long_wavelengths": 2.32, "electronic_permittivity": 5.38, "refractive_index_at_589_nm": 2.46, "refractive_index_at_589_nm_by_polarisation": {"across c": 2.5, "along c": 2.38}, "birefringence_at_long_wavelengths": 0.092, "birefringence_at_589_nm": 0.135, "abbe_number": null, "onset_of_direct_absorption_at_1_per_μm_eV": 2.2, "onset_above_band_gap_eV": 0.07, "onset_of_direct_absorption_at_10_per_μm_eV": 3.66, "direct_absorption_at_589_nm_per_μm": 0, "efficiency_of_an_ideal_solar_cell_0.5_μm_thick_by_direct_absorption_percent": 12.7}, "ground_state": {"method": "r²SCAN", "program": "dft", "energy_above_hull_meV_per_atom": 0, "magnetic_order": "antiferromagnetic"}, "notes_on_the_results": {"notes": ["Every transition is moved up by 1.57 eV, which makes the least direct gap 2.13 eV, as in HSE06. That is also its band gap.", "The transition across r²SCAN's least direct gap is weak: its Kane energy 2|p|²/m is 0.02 eV, as a mean over polarisations (0.03 across c and 0.00 along c). The first transition at that point whose mean Kane energy is 1 eV or more lies 2.05 eV higher.", "Some polarisation reaches 1 per μm at 2.13 eV, and at 2.29 eV all of them do, a spread of 0.16 eV. By axis, it is first reached at 2.17 eV across c and 2.22 eV along c. In between, the strongest absorption falls back to 1.4 per μm, at 2.29 eV.", "Up to 9 eV, the mean ε₂, smoothed, has peaks of 5.8 at 5.8 eV and 10 at 7.3 eV.", "The mean index rises by 0.0611 from 656 to 486 nm, for an Abbe number of 23.9, which doesn't count, since the crystal absorbs at or near those wavelengths.", "Sunlight (AM1.5G) offers 12.0 mA/cm² above the band gap of 2.13 eV, of which a film 500 nm thick on a mirror, with no reflection at its front, absorbs 7.6. With only the radiative loss of a perfect absorber with that gap, a film's efficiency would be 12.7%. That is as uncertain as the absorption near the edge.", "The shift exceeds the gap that it corrects, so the strength of the absorption near the edge is uncertain. Where that absorption is strong, the index is uncertain too, even at long wavelengths. In a magnet one shift for all transitions is crude, and those within an ion's own shell, which colour many such crystals, are missing. With Bi, spin–orbit coupling could lower the edge by as much as 1.2 eV. If p, d or f levels of Bi and I form a band edge, spin–orbit coupling mixes them, which can brighten a weak or forbidden transition, though not one that parity forbids, and can shrink the spread between polarisations. r²SCAN misplaces the f levels of Eu, so the transitions from or to them are unreliable.", "The order of its spins splits polarisations that the given structure makes alike, so the spread of the onsets is unsure, and the birefringence may owe something to that order.", "The remaining notes are on the crystal's structure and ground state.", "Its Eu has a moment of about 6 μB, which marks it as trivalent, or nearly so. The real trivalent ion has no moment in its ground state, since its orbital moment, which is left out here, cancels its spin. r²SCAN also puts its one empty majority-spin 4f level at or just above the Fermi level, which closes any real gap or makes it far too narrow."]}, "run_times": {"this_property": ["HSE06 single point with band energies (16 atoms, 32 k-points, bands at 4 k-points, spin-polarised): 52 s on 16 vCPUs (AMD EPYC).", "r²SCAN single point with independent-particle optics, 2 runs (16 atoms, 128 k-points, spin-polarised): 21 s (1 k-point for the optics, 47 empty bands) and 7.2 min (84 empty bands) on 16 vCPUs (AMD EPYC).", "Together these used 2.2 vCPU-hours."]}}